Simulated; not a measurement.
{"formula": "Cu2InGaTe4", "space_group": "I-42m", "property": "surface energy and band edges", "of": {"face": "(0 0 1)", "termination": "half a plane of Cu, with 2 Te at 1.37 Å beneath it as cut"}, "method": {"name": "r²SCAN+rVV10 on a slab, with HSE06 for the band edges that are marked so", "program": "dft", "known_error": "In our tests on ten faces, ionisation energies were on average 0.4 eV off in HSE06 and 0.8 in r²SCAN, and up to 1.1 and 1.7 too low (MgO), and seven faces' affinities 0.3 and 0.4 eV off on average, and up to 0.9 and 1.2; the surface energy is untested."}, "notes": ["The cut leaves half of one plane on each side, and a face that ends in a whole plane can have very different values.", "The cut breaks 10.7 Cu–Te (2.56 Å) bonds per nm², for the two new faces together.", "The slab is bare and stoichiometric. A learned potential (PET-OMat) chose its cut and starting positions, from which r²SCAN+rVV10 relaxed it, with its middle held. A reconstruction may have been missed.", "The remaining notes are on the crystal's structure and ground state.", "The ground state's two gaps alone don't show whether spin–orbit coupling has inverted the bands.", "r²SCAN+rVV10 puts Cu's and Ag's filled d levels too high, so such a compound's gap is typically 0.6 to 1.1 eV too narrow, and can close.", "With spin–orbit coupling a gap in r²SCAN+rVV10 is usually too narrow, unless the bands are inverted, so it needn't be nearer the real one than the gap without."], "caution": "Some of these results are doubtful; see the notes after them.", "structure": {"cell": {"a": 6.108, "c": 12.145}, "sites": [["Cu", "4d", 0, 0.5, 0.25], ["In", "2a", 0, 0, 0], ["Ga", "2b", 0, 0, 0.5], ["Te", "8i", 0.2376, 0.2376, 0.3631]], "relaxed_in": "r²SCAN+rVV10", "starting_structure": "a calculated one from the Alexandria database", "slab": {"atoms": 32, "thickness_A": 24.3, "surface_cell": {"a": 6.11, "b": 6.11, "gamma": 90.0}}}, "values": {"surface_energy_J_per_m2": 0.44, "ionisation_energy_eV": 4.57, "electron_affinity_eV": 4.28, "ionisation_energy_hse06_eV": 4.9, "electron_affinity_hse06_eV": 4.07, "gap_at_face_eV": 0.29, "tensile_surface_stress_averaged_over_directions_N_per_m": 0.1, "outer_atoms_move_out_from_slab_middle_A": {"Cu": -1.25}}, "ground_state": {"method": "r²SCAN+rVV10", "program": "dft", "energy_above_hull_meV_per_atom": 4, "magnetic_order": "none"}, "notes_on_the_results": {"notes": ["Relaxing moves Cu atoms by up to 1.3 Å, so the values are of a face that has rearranged, and may no longer end as it was cut.", "The values leave out spin–orbit coupling, which takes the crystal's gap from 0.29 to 0.12 eV, and can move both band edges. If it inverts the bands, the real face may have states that cross the gap."]}, "run_times": {"this_property": ["The learned potential PET-OMat, first guess at the structure, which DFT may not use (8 atoms): 10 s on 4 vCPUs (AMD EPYC).", "The learned potential PET-OMat, screening and relaxations of candidate slabs, 3 runs (at most 128 atoms): from 52 s (1 face) to 5.2 min (13 faces) on 16 vCPUs (AMD EPYC), summing to 7.1 min.", "r²SCAN+rVV10 relaxation in a fixed cell, 11 runs (cell with vacuum): from 25 s (24 atoms, 12 k-points, 6 steps) to 11 min (80 atoms, 15 k-points, 10 steps) on 16 vCPUs, summing to 41 min.", "r²SCAN+rVV10 single point, 22 runs: from 21 s (24 atoms, 12 k-points, cell with vacuum) to 15 min (80 atoms, 32 k-points, cell with vacuum) on 16 vCPUs, summing to 74 min.", "r²SCAN+rVV10 single point, 4 runs: from 19 s (8 atoms, 128 k-points) to 44 s (24 atoms, 9 k-points, cell with vacuum) on 4 vCPUs (Intel Xeon), summing to 2.2 min.", "r²SCAN+rVV10 single point with band energies (32 atoms, 25 k-points, bands at 16 k-points, cell with vacuum): 87 s on 16 vCPUs (Intel Xeon).", "r²SCAN+rVV10 single point with band energies (8 atoms, 75 k-points, bands at 1 k-point): 14 s on 4 vCPUs (Intel Xeon).", "HSE06 single point with band energies, 2 runs (8 atoms, 75 k-points): 39 s (bands at 2 k-points) and 45 s (bands at 3 k-points) on 16 vCPUs (AMD EPYC).", "HSE06 single point (8 atoms, 75 k-points): 42 s on 16 vCPUs (AMD EPYC).", "HSE06 single point, 4 runs (cell with vacuum): from 40 s (24 atoms, 9 k-points) to 27 min (48 atoms, 6 k-points) on 16 vCPUs, summing to 41 min.", "Together these used 45 vCPU-hours.", "These runs were for 5 cuts of its faces together."]}}